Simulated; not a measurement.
{"formula": "C28H22Cl4O4", "space_group": "P-1", "property": "refractive index and optical absorption", "method": {"name": "r²SCAN+rVV10 by independent particles, moved to HSE06's gap, without excitons, local fields, phonons or spin–orbit coupling", "program": "dft", "known_error": "In our tests on three crystals of molecules or rare-gas atoms the refractive index was 6 to 9% too high, partly because their relaxed cells are denser than the measured ones."}, "notes": ["Local fields, which are strong in a molecule or a molecular ion, would lower the index most along its bonds, and can halve the birefringence, though they hardly changed a carbonate's.", "The onsets rest on HSE06's gap, which is too narrow in such crystals, and leave out excitons, which lower a real edge and so take back much of that error, or reverse it. In our two tests, that gap lay 0.3 and 0.4 eV above the measured edge of absorption.", "Coordinates of k are in the reciprocal axes of the conventional cell."], "caution": "The crystal's structure or ground state is in some doubt; see the notes after the results.", "values": {"refractive_index_at_long_wavelengths": 2.28, "electronic_permittivity": 5.45, "refractive_index_at_589_nm": 1.77, "refractive_index_at_589_nm_by_polarisation": {"at 17° from c": 2.32, "at 29° from a": 1.03, "nearly perpendicular to the ac plane": 2.01}, "birefringence_at_long_wavelengths": 1.063, "birefringence_at_589_nm": 1.292, "abbe_number": null, "onset_of_direct_absorption_at_1_per_μm_eV": 1.31, "onset_above_band_gap_eV": 0.07, "onset_of_direct_absorption_at_10_per_μm_eV": 1.31, "direct_absorption_at_589_nm_per_μm": 26, "efficiency_of_an_ideal_solar_cell_0.5_μm_thick_by_direct_absorption_percent": 29.1}, "structure": {"cell": {"a": 7.565, "b": 8.628, "c": 10.164, "alpha": 97.81, "beta": 103.65, "gamma": 114.59}, "sites": [["C", "2i", 0.0042, 0.2584, 0.4044], ["C", "2i", 0.0145, 0.1291, 0.1726], ["C", "2i", 0.0366, 0.0146, 0.9427], ["C", "2i", 0.0561, 0.8927, 0.7163], ["C", "2i", 0.1616, 0.1892, 0.9344], ["C", "2i", 0.1906, 0.0706, 0.7129], ["C", "2i", 0.2349, 0.2191, 0.8256], ["C", "2i", 0.2647, 0.7916, 0.1793], ["C", "2i", 0.3073, 0.9329, 0.2899], ["C", "2i", 0.3373, 0.8157, 0.0677], ["C", "2i", 0.3558, 0.3997, 0.8118], ["C", "2i", 0.437, 0.1025, 0.2824], ["C", "2i", 0.4624, 0.9861, 0.0598], ["C", "2i", 0.4872, 0.8718, 0.8283], ["H", "2i", 0.0901, 0.2431, 0.5001], ["H", "2i", 0.1007, 0.3837, 0.3872], ["H", "2i", 0.1168, 0.2622, 0.1739], ["H", "2i", 0.1297, 0.7372, 0.5761], ["H", "2i", 0.1964, 0.3027, 0.0156], ["H", "2i", 0.2575, 0.9941, 0.4702], ["H", "2i", 0.2696, 0.4214, 0.7198], ["H", "2i", 0.294, 0.6993, 0.9868], ["H", "2i", 0.3898, 0.5002, 0.9046], ["H", "2i", 0.3876, 0.7374, 0.8254], ["H", "2i", 0.4992, 0.4161, 0.7945], ["O", "2i", 0.2221, 0.8955, 0.388], ["O", "2i", 0.2663, 0.1008, 0.6166], ["Cl", "2i", 0.1155, 0.5798, 0.1882], ["Cl", "2i", 0.4988, 0.7172, 0.5837]], "relaxed_in": "r²SCAN+rVV10", "starting_structure": "a measured one from the Crystallography Open Database"}, "ground_state": {"method": "r²SCAN+rVV10", "program": "dft", "energy_above_hull_meV_per_atom": 214, "magnetic_order": "none"}, "notes_on_the_results": {"notes": ["Every transition is moved up by 0.42 eV, which makes the least direct gap 1.31 eV, as in HSE06. The band gap in HSE06 is 1.24 eV, and without phonons nothing is absorbed between the two.", "The transition across r²SCAN+rVV10's least direct gap, at the zone-boundary point k = (0.5, 0, 0), is weak: its Kane energy 2|p|²/m is 0.50 eV, as a mean over polarisations. The first transition at that point whose mean Kane energy is 1 eV or more lies 0.45 eV higher. But absorption is strong just above that gap, so the transition across the least direct gap doesn't describe the edge.", "Some polarisation reaches 1 per μm at 1.31 eV, and each has done so by 2.36 eV. But they don't all reach it at once until 3.92 eV.", "Up to 8 eV, the mean ε₂, smoothed by 0.1 eV, has 6 peaks, of which the lowest in energy and the most prominent are 5.5 at 1.4 eV, 7.9 at 1.9 eV, 2.7 at 3.7 eV and 4.9 at 5.0 eV.", "Light of 589 nm lies above the direct gap, so the index there is the real part of a complex one, which we haven't tested and which can change fast with the wavelength. The mean index doesn't rise from 656 nm to 486, where it is 2.40 and 1.14, so it has no Abbe number.", "The mean indices, the absorption, its onsets and the efficiency are from n and k averaged over the three principal polarisations, whose permittivities are the eigenvalues of the complex tensor. The electronic permittivity is the mean of those eigenvalues in the static limit, and so needn't be the mean index squared. At 589 nm the three polarisations have indices of 0.95, 2.00 and 2.35, and coefficients 4πk/λ of 1.5, 0.16 and 77 per μm. The principal polarisations aren't all linear here, so their indices differ from those of linear ones, which give the birefringence. The onsets that are given for single polarisations are for linear ones, which needn't be these. Where the polarisations differ much, a real film or powder can be far from their mean, depending on its grains' size and orientation. Strong transitions at lower photon energies push at least one polarisation's ε₁ near or below zero there. Local fields and those transitions' lifetimes would move and weaken that resonance, so the values at this wavelength are only rough.", "Sunlight (AM1.5G) offers 38.1 mA/cm² above the band gap of 1.24 eV, of which a film 500 nm thick on a mirror, with no reflection at its front, absorbs 33.7 by direct transitions. With only the radiative loss of a perfect absorber with that gap, a film's efficiency would be 29.1%.", "The remaining notes are on the crystal's structure and ground state.", "In our tests on crystals of molecules, so narrow a gap in r²SCAN+rVV10 was typically 25 to 40% narrower than HSE06's, which may itself be too narrow."]}, "run_times": {"this_property": ["HSE06 single point with band energies (58 atoms, 24 k-points, bands at 5 k-points): 68 s on 32 vCPUs (Intel Xeon).", "r²SCAN+rVV10 single point with independent-particle optics (58 atoms, 75 k-points, 231 bands, k·p interpolation between the k-points): 2.2 min on 16 vCPUs (Intel Xeon).", "r²SCAN+rVV10 single point with independent-particle optics (58 atoms, 75 k-points, 1 k-point for the optics, 69 empty bands): 56 s on 16 vCPUs (Intel Xeon).", "Together these used 87 vCPU-minutes."]}}